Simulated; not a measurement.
{"formula": "SnS", "space_group": "Fddd", "property": "refractive index and optical absorption", "method": {"name": "r²SCAN+rVV10 by independent particles, moved to HSE06's gap, without excitons, local fields, phonons or spin–orbit coupling", "program": "dft", "known_error": "In our tests on 54 crystals with direct gaps over 1.2 eV, it missed the refractive index measured below the gap by 3% on average, while Abbe numbers were about a quarter too high, and absorption near the edge was often only half the measured."}, "notes": ["Coordinates of k are in the reciprocal axes of the conventional cell."], "caution": "Some of these results are doubtful; see the notes after them.", "values": {"refractive_index_at_long_wavelengths": 3.83, "electronic_permittivity": 14.7, "refractive_index_at_589_nm": 4.49, "refractive_index_at_589_nm_by_polarisation": {"along a": 4.15, "along b": 4.08, "along c": 5.22}, "birefringence_at_long_wavelengths": 0.383, "birefringence_at_589_nm": 1.141, "abbe_number": null, "onset_of_direct_absorption_at_1_per_μm_eV": 1.03, "onset_above_band_gap_eV": 0.54, "onset_of_direct_absorption_at_10_per_μm_eV": 1.66, "direct_absorption_at_589_nm_per_μm": 24, "efficiency_of_an_ideal_solar_cell_0.5_μm_thick_by_direct_absorption_percent": 10.3}, "measured": ["Measured on SnS (Pnma): electronic permittivity 14 (single crystal, along c, 300 K, oscillator fit to polarised far-infrared reflectivity).", "Measured on SnS (orthorhombic): refractive index 3.6 (single crystal, infrared, extrapolated to zero wavelength, excluding lattice and free-carrier parts, infrared reflection)."], "structure": {"origin_choice": 2, "cell": {"a": 7.451, "b": 9.211, "c": 11.519}, "sites": [["Sn", "16e", 0.3801, 0.125, 0.125], ["S", "16f", 0.125, 0.3253, 0.125]], "relaxed_in": "r²SCAN+rVV10", "starting_structure": "a calculated one from the Alexandria database"}, "ground_state": {"method": "r²SCAN+rVV10", "program": "dft", "energy_above_hull_meV_per_atom": 62, "magnetic_order": "none"}, "notes_on_the_results": {"notes": ["Every transition is moved up by 0.23 eV, which makes the least direct gap 0.62 eV, as in HSE06. The band gap in HSE06 is 0.49 eV, and without phonons nothing is absorbed between the two.", "The transition across r²SCAN+rVV10's least direct gap, at a point near k = (0, 0.82, 0), is weak: its Kane energy 2|p|²/m is 0.14 eV, as a mean over polarisations (0.00 along a, 0.00 along b and 0.43 along c). The first transition at that point whose mean Kane energy is 1 eV or more lies 1.15 eV higher.", "Direct absorption that is under 1 per μm, but can still matter in a thick piece, begins at the least direct gap of 0.62 eV.", "Some polarisation reaches 1 per μm at 0.94 eV, and at 1.05 eV all of them do, a spread of 0.11 eV. By axis, it is first reached at 1.04 eV along a, 1.05 eV along b and 0.94 eV along c.", "Up to 8 eV, the mean ε₂, smoothed by 0.1 eV, has a peak of 19 at 4.0 eV.", "Light of 589 nm lies above the direct gap, so the index there is the real part of a complex one, which we haven't tested and which can change fast with the wavelength. The mean index rises by 0.0116 from 656 to 486 nm, for an Abbe number of 300.9, which doesn't count, since the crystal absorbs at or near those wavelengths.", "Sunlight (AM1.5G) offers 66.8 mA/cm² above the band gap of 0.49 eV, of which a film 500 nm thick on a mirror, with no reflection at its front, absorbs 49.9 by direct transitions. With only the radiative loss of a perfect absorber with that gap, a film's efficiency would be 10.3%.", "The onsets share the error of HSE06's gap. In our tests on 27 semiconductors to which it gave under 1 eV, HSE06 missed the measured gap by 0.2 eV on average.", "The remaining notes are on the crystal's structure and ground state.", "The crystal lies 62 meV per atom above another structure of this formula, a measured one (COD 8104281) in space group Pnma.", "In r²SCAN+rVV10, a gap as narrow as this crystal's is often half the real one, or less."]}, "run_times": {"this_property": ["HSE06 single point with band energies, 3 runs (8 atoms, 105 k-points): from 22 s (bands at 11 k-points) to 27 s (bands at 17 k-points) on 16 vCPUs (AMD EPYC), summing to 74 s.", "r²SCAN+rVV10 single point with independent-particle optics (8 atoms, 189 k-points, 77 bands, k·p interpolation between the k-points): 34 s on 4 vCPUs (AMD EPYC).", "r²SCAN+rVV10 single point with independent-particle optics (8 atoms, 189 k-points, 1 k-point for the optics, 11 empty bands): 17 s on 4 vCPUs (AMD EPYC).", "Together these used 23 vCPU-minutes."]}}